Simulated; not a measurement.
{"material": "amorphous B₆₉N₃₁ at 2.935 g/cm³", "family": "covalent amorphous films", "design": {"base": "B", "second": "N", "second_percent": 31, "third": null, "third_percent": 0, "fourth": null, "fourth_percent": 0, "packing": 94}, "nominal_atomic_percent": {"B": 69.0, "N": 31.0}, "method": "One cell of this glass, which learned potentials quenched from the melt and DFT then relaxed. One cell's values scatter about the glass's. Springs hindered gas molecules from forming while it was hot, and where there is Si they also hinder any O from bonding to C or H. The density is an input. So fast a quench leaves far more dangling bonds than a real film has, and the composition may really crystallise or unmix. VASP then calculated the cells in r²SCAN+rVV10 at one k-point, without spin. A cell counts as relaxed if no force is over 0.15 eV/Å. A learned potential proposes how the ions follow a strain or a field, and directions in which it slides are pinned. That can leave one cell's modulus a fifth too high. The moduli are Voigt's averages, an upper bound. Neighbours are counted within 0.4 Å of the sum of their covalent radii but not across four-membered rings, and their means are over the atoms other than hydrogen. The mean bond length averages each kind of bond's median, and leaves out bonds to hydrogen. The formation energy is from the elements' crystals and molecules, whose runs had their own cutoff and k-meshes, with no correction. The electrons' responses are plain r²SCAN's. The spectrum is of independent electrons on a finer mesh, with the empty bands raised by HSE06's shift. The index is at 633 nm, from ε∞ in a finite field, with that spectrum's dispersion. A defect's absorption can pull a cell's index below √ε∞.", "check_against_measurements": {"summary": "Against measurements on deposited films, at their measured densities, this method's mean error, and its root-mean-square error in a change, were: Young's modulus 15% high and 31% (9 cases, and 4 with no value); index 31% high and 76% (10 cases, and 7 with no value); dielectric constant κ 4% low and 23% (13 cases, and 1 with no value). Over amorphous materials of all sorts, they were 1% high and 2% for 50 bond lengths, and 1% high and 13% for 53 coordination numbers. The index did no better than predicting no change. No formation energy or thermal conductivity was compared.", "properties": {"Young's modulus": {"bar": "missed, with an error in a change of 31%, against a bar of 22% and 143% for predicting no change", "least_change_taken_as_resolved": "37%"}, "dielectric constant κ": {"bar": "missed, with an error in a change of 23%, against a bar of 15% and 40% for predicting no change", "least_change_taken_as_resolved": "27%"}, "mean bond length": {"bar": "missed, with an error in a change of 2.7% among films, against a bar of 2% and 22% for predicting no change", "least_change_taken_as_resolved": "4%"}, "mean coordination number": {"bar": "missed, with an error in a change of 13% (15% among films), against a bar of 10% and 69% for predicting no change", "least_change_taken_as_resolved": "17%"}}, "failed": {"refractive index": "an error in a change of 76%, against a bar of 3.5% and 18% for predicting no change"}}, "atoms_in_the_cell": {"B": 69, "N": 31}, "density_g_per_cm3": 2.935, "mean_coordination": 4.5, "mean_bond_length_angstrom": 1.653, "formation_energy_ev_per_atom": -0.448, "pressure_gpa": 5.753, "refractive_index": 3.064, "electronic_dielectric_constant": 7.579, "hse06_gap_between_levels_at_gamma_ev": 2.154, "failures": ["It gave no ions' response. The learned potential, which proposes the ions' moves, kept sliding into other minima.", "It gave no elastic constants. The learned potential, which proposes the ions' moves, kept sliding into other minima."], "structure_from_the_learned_potential": {"cubic_cell_side_angstrom": 8.74, "positions_angstrom": {"B": [[3.252, 8.242, 1.096], [4.054, 4.974, 7.081], [0.139, 4.119, 5.392], [3.664, 0.384, 6.97], [4.399, 6.578, 5.142], [7.617, 0.212, 8.539], [6.558, 2.485, 0.062], [5.199, 5.914, 2.676], [2.878, 6.643, 3.185], [3.622, 8.461, 2.762], [5.744, 3.382, 2.305], [5.634, 7.417, 0.57], [5.908, 6.554, 7.069], [3.771, 1.031, 1.706], [2.332, 4.629, 6.699], [5.795, 4.861, 0.231], [8.655, 2.897, 8.059], [5.324, 0.037, 2.754], [2.163, 1.319, 7.193], [5.43, 1.042, 8.273], [2.594, 1.405, 4.428], [6.866, 1.187, 2.412], [3.45, 5.816, 0.758], [3.57, 7.501, 7.527], [6.805, 0.787, 5.343], [3.424, 3.43, 0.319], [3.119, 2.763, 5.071], [1.768, 3.738, 0.941], [2.458, 5.086, 5.029], [0.933, 0.781, 2.185], [8.204, 0.187, 2.942], [1.449, 2.249, 3.118], [4.454, 2.081, 0.478], [4.907, 4.194, 4.656], [2.534, 2.977, 6.704], [0.962, 6.106, 1.468], [7.807, 1.419, 4.105], [7.916, 6.253, 8.551], [6.831, 5.664, 4.801], [0.373, 2.489, 4.553], [5.195, 0.121, 4.547], [8.167, 3.11, 1.667], [7.539, 5.286, 2.283], [2.413, 0.394, 5.704], [4.048, 0.996, 5.331], [2.475, 0.921, 2.906], [4.98, 1.392, 6.721], [0.787, 3.936, 3.458], [1.577, 1.93, 5.64], [1.531, 5.728, 7.734], [6.713, 1.84, 6.667], [8.185, 0.323, 1.395], [0.553, 4.191, 7.022], [8.312, 6.852, 6.499], [4.212, 2.896, 1.816], [7.111, 7.484, 3.249], [1.04, 8.102, 7.805], [6.052, 1.539, 3.914], [6.5, 7.903, 5.016], [1.912, 0.446, 0.814], [4.236, 2.769, 6.317], [3.606, 2.094, 7.722], [1.963, 8.075, 2.269], [3.296, 4.048, 2.776], [1.915, 7.558, 5.639], [8.08, 8.484, 4.594], [7.366, 3.409, 4.135], [0.416, 6.35, 4.013], [6.427, 3.601, 6.66]], "N": [[8.737, 5.638, 7.411], [1.395, 6.741, 2.766], [7.365, 4.349, 5.332], [6.843, 2.479, 1.564], [1.007, 5.034, 4.458], [6.058, 4.876, 1.876], [2.043, 7.135, 7.22], [4.004, 7.232, 0.302], [3.7, 5.641, 2.338], [7.69, 6.145, 3.571], [5.007, 4.028, 6.194], [6.331, 6.247, 8.458], [4.507, 6.502, 6.657], [8.376, 7.761, 7.825], [6.514, 3.809, 8.193], [6.87, 6.734, 5.985], [8.159, 3.945, 2.857], [1.925, 5.592, 0.523], [5.343, 5.656, 4.287], [4.216, 4.761, 8.644], [0.398, 3.184, 0.65], [0.367, 7.392, 5.198], [1.392, 0.678, 8.23], [7.617, 1.712, 7.938], [6.134, 8.622, 8.659], [5.861, 3.102, 3.838], [2.96, 6.58, 4.72], [5.849, 7.359, 2.256], [3.438, 4.028, 4.299], [8.317, 5.975, 1.196], [1.888, 3.62, 2.461]]}}, "structure_relaxed_by_dft": {"cubic_cell_side_angstrom": 8.74, "positions_angstrom": {"B": [[3.256, 8.395, 0.991], [4.385, 5.09, 7.144], [0.204, 4.127, 5.432], [3.666, 0.409, 6.968], [4.422, 6.593, 5.171], [7.537, 0.124, 8.507], [6.56, 2.465, 0.1], [5.209, 5.925, 2.682], [2.876, 6.623, 3.208], [3.583, 8.491, 2.698], [5.758, 3.378, 2.321], [5.582, 7.364, 0.589], [5.943, 6.934, 7.244], [3.99, 1.049, 1.812], [1.997, 4.475, 6.599], [5.847, 4.86, 0.266], [8.637, 2.782, 8.11], [5.308, 0.096, 2.809], [2.155, 1.3, 7.128], [5.303, 0.909, 8.107], [2.705, 1.337, 4.348], [6.857, 1.2, 2.404], [3.426, 5.855, 0.741], [3.54, 7.517, 7.535], [6.875, 0.831, 5.356], [3.441, 3.399, 0.332], [3.154, 2.747, 4.971], [1.781, 3.615, 0.971], [2.485, 5.092, 5.03], [0.895, 0.588, 2.06], [8.236, 0.228, 2.949], [1.572, 2.314, 3.289], [4.474, 2.004, 0.448], [4.937, 4.225, 4.664], [2.497, 2.937, 6.597], [0.981, 6.075, 1.461], [7.837, 1.436, 4.103], [7.902, 6.243, 8.598], [6.835, 5.72, 4.868], [0.352, 2.522, 4.572], [5.295, 0.145, 4.604], [8.161, 3.113, 1.704], [7.551, 5.291, 2.312], [2.422, 0.381, 5.653], [4.072, 0.997, 5.288], [2.355, 0.927, 2.792], [4.95, 1.466, 6.655], [0.8, 3.976, 3.456], [1.574, 1.885, 5.555], [1.498, 5.72, 7.716], [6.702, 1.853, 6.678], [7.983, 0.133, 1.422], [0.393, 4.168, 7.143], [8.296, 6.848, 6.521], [4.244, 2.862, 1.818], [7.169, 7.514, 3.146], [1.006, 8.107, 7.754], [6.083, 1.535, 3.938], [6.575, 7.961, 5.089], [1.809, 0.416, 0.678], [4.187, 2.833, 6.334], [3.546, 2.122, 7.698], [2.019, 8.013, 2.283], [3.343, 4.075, 2.75], [1.926, 7.549, 5.637], [8.107, 8.488, 4.61], [7.392, 3.445, 4.18], [0.421, 6.362, 4.025], [6.468, 3.595, 6.675]], "N": [[8.682, 5.604, 7.449], [1.416, 6.702, 2.781], [7.394, 4.393, 5.382], [6.847, 2.478, 1.591], [1.025, 5.046, 4.466], [6.068, 4.878, 1.9], [2.024, 7.132, 7.211], [3.977, 7.246, 0.303], [3.709, 5.659, 2.333], [7.69, 6.186, 3.583], [5.007, 4.082, 6.217], [6.331, 6.217, 8.543], [4.525, 6.544, 6.705], [8.363, 7.738, 7.849], [6.504, 3.781, 8.228], [6.87, 6.806, 6.025], [8.169, 3.971, 2.88], [1.926, 5.631, 0.491], [5.357, 5.69, 4.311], [4.185, 4.774, 8.604], [0.413, 3.079, 0.706], [0.392, 7.385, 5.208], [1.272, 0.716, 8.112], [7.544, 1.649, 7.996], [6.034, 8.396, 8.297], [5.896, 3.12, 3.875], [2.985, 6.573, 4.743], [5.832, 7.399, 2.248], [3.471, 4.053, 4.288], [8.338, 5.953, 1.225], [1.909, 3.638, 2.505]]}}, "run_times": ["melt and quenches on learned NEPs in LAMMPS, and an anneal on PET-MAD-S 1.6, 6 runs (100 atoms): 5,361 to 5,892 s each on 4 vCPUs (AMD EPYC).", "r²SCAN+rVV10 relaxation in VASP, 6 runs (100 atoms): 225 to 1,253 s each on 16 vCPUs (AMD EPYC, Intel Xeon).", "r²SCAN response to a field in VASP, 4 runs (100 atoms): 330 to 543 s each on 16 vCPUs (Intel Xeon).", "r²SCAN+rVV10 force constants in VASP, 2 runs (100 atoms): 415 to 491 s each on 16 vCPUs (AMD EPYC, Intel Xeon).", "r²SCAN+rVV10 elastic constants in VASP, 4 runs (100 atoms): 403 to 1,048 s each on 16 vCPUs (Intel Xeon).", "HSE06 levels in VASP, 4 runs (100 atoms): 42 to 52 s each on 16 vCPUs (AMD EPYC, Intel Xeon).", "r²SCAN optical spectrum in VASP, 4 runs (100 atoms): 182 to 259 s each on 16 vCPUs (AMD EPYC).", "r²SCAN+rVV10 force constants in VASP, with no result, 2 runs: 308 to 407 s each on 16 vCPUs (AMD EPYC).", "r²SCAN+rVV10 elastic constants in VASP, with no result, 2 runs: 223 to 231 s each on 16 vCPUs (Intel Xeon)."]}